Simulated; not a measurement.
{"subject": "Diffusion of Ti along the Σ9 (111)/(-1-15)[1-10] asymmetric tilt boundary of Cu (fcc)", "series": ["Solutes and the host's own atoms diffusing along the Σ9 (111)/(-1-15)[1-10] asymmetric tilt boundary of Cu (fcc), in which the moving element changes", "Diffusion of Ti along grain boundaries of Cu (fcc), in which the boundary changes", "Diffusion of Ti along the Σ9 (111)/(-1-15)[1-10] asymmetric tilt boundary of metals, in which the host changes"], "method": "Plane-wave PAW r²SCAN, at a cutoff of 450 eV, with no spin–orbit coupling, zero-point energy, tunnelling or entropy. The periodic cell has 216 sites and one defect, 7.6 Å from its images. Its size is fixed, as are the atoms at its second boundary, 13.3 Å away on one side and 11.8 Å on the other side. The perfect crystal's cell has 108 sites, and meshes that are about as dense. A learned potential proposed the defect's forms and the hops between them, some of several atoms at once, within about 4.5 Å of the boundary. An optimiser of ours then relaxed on r²SCAN's forces the forms that might be lowest, and the forms and saddles of the lowest routes, aiming at 0.03 eV/Å, on 3 k-points and with a Gaussian smearing of 0.25 eV. It passed by those of the host's hops that the potential, corrected by the case's DFT results, put about 0.3 eV or more under their route's top. For some lesser hop it found only a path that stays under the route's top, and no saddle. Hops in which atoms pass from site to site in a ring round the cell were left out. Each relaxed hop was traced from end to end, in steps that move no atom by more than about 1 Å, so a short one may have no points but its ends and its top. No frequencies were calculated. Each energy is a single point on 24 k-points, with a search for lower electronic states, extrapolated from a smearing of 0.15 eV. There the program solves a few k-points and interpolates to the rest, and the search's trials take a coarser mesh. The other methods are such single points on r²SCAN's deciding structures, on 24 k-points, scaled to their own volume of Cu: PBEsol (360 eV, lengths × 0.9964) and RPBE (360 eV, lengths × 1.0269). Lengths, charges and moments are r²SCAN's. A route is a chain of hops that carries Ti on without end, at least partly along the named direction, and its migration barrier is its highest point over that defect's lowest form. A guest and its vacancy or extra atom travel together, within about half the cell's width, so routes on which they part are left out. Each activation energy counts from the lowest state in its own cell, so where the boundary binds the mover it can have a higher one than the crystal and still carry more. An activation energy adds the cost of forming that defect from the lowest state of Ti in the same cell, with the host's atoms taken from or given to the perfect crystal.", "known_errors": "In random cases without a gap, a second search, twice as hard and on another potential, changed the easiest direction's value by 0.03 eV on average (2% of the mean value), and by over 0.1 eV in 4 of 32, and the other direction's by 0.02 eV on average (1% of the mean value), and by over 0.1 eV in 3 of 32. In tests, mostly of metals' grain boundaries, a new search in a cell of about twice the area changed the easiest direction's value by 0.15 eV on average (8% of the mean value), and by over 0.1 eV in 7 of 12, and the other direction's by 0.13 eV on average (6% of the mean value), and by over 0.1 eV in 3 of 11. One ordered boundary or interface at 0 K isn't a real one, which is more disordered and has many routes.", "lab_check": "This sort missed its lab check, of activation energies in metals. Differences between guests in one metal were off by 0.41 eV, or 148% of their measured size. Differences between metals' self-diffusion were off by 0.50 eV, or 54% of their measured size. Most guests' measurements are of the triple product, which includes segregation, and were compared with the route's top over the guest in the perfect crystal. The median of three of our higher-energy boundaries stood for a polycrystal. Each was taken in its easiest direction, though a real polycrystal needs the harder ones too.", "clean_boundary": {"method": "r²SCAN", "crystal": "fcc", "sigma": 9, "disorientation_deg": 38.94, "energy_J_m2": 0.731, "excess_volume_A": 0.14, "work_of_separation_J_m2": 2.71, "roomiest_hole_radius_A": 1.91, "roomiest_hole_radius_in_the_bulk_A": 1.79, "repeat_in_coincidence_cells": 2, "found_by": "A search of 11,649 trials on interatomic potentials, ranked by the learned PET-MAD, varied the grains' slide, the boundary's number of atoms and its repeat, at the crystal's composition. r²SCAN relaxed the lowest candidates, and this is the lowest of those that ended soundly, or the simplest that ties with it. Another form lies within 3% of its energy. A candidate whose thin grains transformed to their middles fell lower, so this form is metastable in this cell."}, "doubts": ["Some of these results are doubtful; see the notes after them."], "in_the_perfect_crystal": [{"defect": "Ti on a site", "searched": {"PET-MAD": {"starts": 5, "forms": 1}, "r²SCAN": {"forms": 1}}, "forms": [{"form": "A", "Ti": {"neighbours_A": {"Cu": [2.57, 2.57, 2.57, 2.57, 2.57, 2.57, 2.57, 2.57, 2.57, 2.57, 2.57, 2.58]}, "next_atom_beyond_those_A": 3.57, "Voronoi_volume_A3": 12.0, "from_the_nearest_Cu_site_A": 0.0, "Bader_charge_e": 1.39, "moment_muB": 0.0}, "over_the_lowest_form_eV": {"r²SCAN": 0.0}}], "lowest_form_over_the_lowest_state_of_Ti_here_eV": {"r²SCAN": 0.0, "PBEsol": 0.0, "RPBE": 0.0}}, {"defect": "Ti in place of Cu, with one Cu vacancy", "searched": {"PET-MAD": {"starts": 20, "forms": 7, "paths": 17}, "r²SCAN": {"forms": 7, "paths": 2, "further_tops_looked_at": 5}}, "forms": [{"form": "A", "Ti": {"neighbours_A": {"Cu": [2.57, 2.57, 2.57, 2.57, 2.57, 2.57, 2.57, 2.57, 2.58, 2.58, 2.58, 2.58]}, "next_atom_beyond_those_A": 3.56, "Voronoi_volume_A3": 12.1, "from_the_nearest_Cu_site_A": 0.0, "Bader_charge_e": 1.39, "moment_muB": 0.0}, "emptiest_Cu_site_before_it_was_emptied": {"neighbours_A": {"Cu": [2.53, 2.53, 2.53, 2.53, 2.53, 2.53, 2.53, 2.53, 2.53, 2.53, 2.53, 2.53]}, "next_atom_beyond_those_A": 3.58, "Voronoi_volume_A3": 11.4}, "nearest_atom_to_that_site_now_A": 2.48, "Ti_to_that_A": 6.69, "over_the_lowest_form_eV": {"r²SCAN": 0.0}}, {"form": "B", "Ti": {"neighbours_A": {"Cu": [2.52, 2.53, 2.53, 2.53, 2.56, 2.56, 2.63, 2.63, 2.63, 2.63, 2.67]}, "next_atom_beyond_those_A": 3.39, "Voronoi_volume_A3": 13.3, "from_the_nearest_Cu_site_A": 0.17, "Bader_charge_e": 1.39, "moment_muB": 0.0}, "emptiest_Cu_site_before_it_was_emptied": {"neighbours_A": {"Cu": [2.53, 2.53, 2.53, 2.53, 2.53, 2.53, 2.53, 2.53, 2.53, 2.53, 2.53, 2.53]}, "next_atom_beyond_those_A": 3.58, "Voronoi_volume_A3": 11.4}, "nearest_atom_to_that_site_now_A": 2.36, "Ti_to_that_A": 2.36, "over_the_lowest_form_eV": {"r²SCAN": 0.01}}, {"form": "C", "Ti": {"neighbours_A": {"Cu": [2.57, 2.57, 2.57, 2.57, 2.57, 2.57, 2.57, 2.57, 2.57, 2.57, 2.58, 2.58]}, "next_atom_beyond_those_A": 3.56, "Voronoi_volume_A3": 12.0, "from_the_nearest_Cu_site_A": 0.0, "Bader_charge_e": 1.38, "moment_muB": 0.0}, "emptiest_Cu_site_before_it_was_emptied": {"neighbours_A": {"Cu": [2.53, 2.53, 2.53, 2.53, 2.53, 2.53, 2.53, 2.53, 2.53, 2.53, 2.53, 2.53]}, "next_atom_beyond_those_A": 3.58, "Voronoi_volume_A3": 11.4}, "nearest_atom_to_that_site_now_A": 2.49, "Ti_to_that_A": 5.65, "over_the_lowest_form_eV": {"r²SCAN": 0.05}}, {"form": "D", "Ti": {"neighbours_A": {"Cu": [2.56, 2.56, 2.57, 2.57, 2.57, 2.57, 2.57, 2.57, 2.57, 2.57, 2.57, 2.57]}, "next_atom_beyond_those_A": 3.56, "Voronoi_volume_A3": 12.0, "from_the_nearest_Cu_site_A": 0.01, "Bader_charge_e": 1.38, "moment_muB": 0.0}, "emptiest_Cu_site_before_it_was_emptied": {"neighbours_A": {"Cu": [2.53, 2.53, 2.53, 2.53, 2.53, 2.53, 2.53, 2.53, 2.53, 2.53, 2.53, 2.53]}, "next_atom_beyond_those_A": 3.58, "Voronoi_volume_A3": 11.4}, "nearest_atom_to_that_site_now_A": 2.49, "Ti_to_that_A": 3.58, "over_the_lowest_form_eV": {"r²SCAN": 0.07}}], "lowest_form_over_the_lowest_state_of_Ti_here_eV": {"r²SCAN": 1.14, "PBEsol": 1.23, "RPBE": 0.98}, "main_hops": [{"hop": 1, "between_forms": ["B", "B"], "atoms_that_move_A": [["Ti", 2.19]], "Ti_at_the_top": {"neighbours_A": {"Cu": [2.41, 2.41, 2.41, 2.41, 2.75, 2.75, 2.75, 2.76]}, "next_atom_beyond_those_A": 3.28, "Voronoi_volume_A3": 14.9, "Bader_charge_e": 1.4, "moment_muB": 0.33}, "top_over_its_two_ends_eV": {"r²SCAN": [0.57, 0.57]}, "top_over_the_lowest_form_eV": {"r²SCAN": 0.57}}, {"hop": 2, "between_forms": ["D", "B"], "atoms_that_move_A": [["Cu", 2.42]], "Cu_at_the_top": {"neighbours_A": {"Cu": [2.33, 2.33, 2.35, 2.35, 2.67, 2.74, 2.76], "Ti": [2.69]}, "next_atom_beyond_those_A": 3.25, "Voronoi_volume_A3": 14.4, "Bader_charge_e": -0.02, "moment_muB": 0.0}, "top_over_its_two_ends_eV": {"r²SCAN": [0.67, 0.73]}, "top_over_the_lowest_form_eV": {"r²SCAN": 0.74}}], "lowest_route_in_any_direction": {"hops_in_a_repeat": 5, "repeat_A": 2.53, "highest_hop": 2, "migration_barrier_eV": {"r²SCAN": 0.74, "PBEsol": 0.74, "RPBE": 0.63}}}, {"defect": "Ti as an interstitial, or on a site beside an interstitial Cu atom", "not_calculated": "The learned potential put this defect's forms, and any routes that it found, over 1 eV above another's."}], "at_the_boundary": [{"defect": "Ti on a site", "searched": {"PET-MAD": {"starts": 42, "forms": 26}, "r²SCAN": {"forms": 4}}, "forms": [{"form": "A", "Ti": {"height_A": 1.09, "neighbours_A": {"Cu": [2.55, 2.55, 2.57, 2.57, 2.65, 2.65, 2.66, 2.67, 2.76, 2.76, 2.82, 2.82, 2.88, 3.16]}, "next_atom_beyond_those_A": 3.79, "Voronoi_volume_A3": 13.2, "from_the_nearest_Cu_site_A": 0.09, "Bader_charge_e": 1.4, "moment_muB": -0.0}, "over_the_lowest_form_eV": {"r²SCAN": 0.0}}, {"form": "B", "Ti": {"height_A": 0.97, "neighbours_A": {"Cu": [2.51, 2.51, 2.54, 2.55, 2.62, 2.62, 2.66, 2.67, 2.79, 2.79, 2.81, 2.81, 2.95, 3.03]}, "next_atom_beyond_those_A": 3.88, "Voronoi_volume_A3": 12.9, "from_the_nearest_Cu_site_A": 0.11, "Bader_charge_e": 1.4, "moment_muB": 0.0}, "over_the_lowest_form_eV": {"r²SCAN": 0.07}}, {"form": "C", "Ti": {"height_A": 1.07, "neighbours_A": {"Cu": [2.49, 2.53, 2.53, 2.55, 2.56, 2.65, 2.65, 2.76, 2.76, 2.77, 2.77, 2.83, 2.85]}, "next_atom_beyond_those_A": 3.45, "Voronoi_volume_A3": 12.9, "from_the_nearest_Cu_site_A": 0.12, "Bader_charge_e": 1.41, "moment_muB": 0.0}, "over_the_lowest_form_eV": {"r²SCAN": 0.09}}], "lowest_form_over_the_lowest_state_of_Ti_here_eV": {"r²SCAN": 0.0, "PBEsol": 0.0, "RPBE": 0.0}}, {"defect": "Ti in place of Cu, with one Cu vacancy", "searched": {"PET-MAD": {"starts": 292, "forms": 336, "paths": 714}, "r²SCAN": {"forms": 35, "paths": 22, "further_tops_looked_at": 13}}, "forms": [{"form": "A", "Ti": {"height_A": 0.77, "neighbours_A": {"Cu": [2.47, 2.47, 2.56, 2.65, 2.66, 2.67, 2.72, 2.72, 2.75, 2.81, 2.84, 2.87]}, "next_atom_beyond_those_A": 3.41, "Voronoi_volume_A3": 14.1, "from_the_nearest_Cu_site_A": 0.54, "Bader_charge_e": 1.41, "moment_muB": 0.3}, "emptiest_Cu_site_before_it_was_emptied": {"height_A": 0.35, "neighbours_A": {"Cu": [2.41, 2.41, 2.42, 2.42, 2.47, 2.47, 2.52, 2.53, 2.53, 2.53]}, "next_atom_beyond_those_A": 3.04, "Voronoi_volume_A3": 11.6}, "nearest_atom_to_that_site_now_A": 1.94, "Ti_to_that_A": 1.94, "host_atoms_well_off_their_sites": 3, "over_the_lowest_form_eV": {"r²SCAN": 0.0}}, {"form": "B", "Ti": {"height_A": 0.91, "neighbours_A": {"Cu": [2.49, 2.5, 2.61, 2.68, 2.74, 2.74, 2.75, 2.77, 2.78, 2.78, 2.83, 2.84, 2.86]}, "next_atom_beyond_those_A": 3.61, "Voronoi_volume_A3": 14.3, "from_the_nearest_Cu_site_A": 0.32, "Bader_charge_e": 1.41, "moment_muB": 0.14}, "emptiest_Cu_site_before_it_was_emptied": {"height_A": 0.35, "neighbours_A": {"Cu": [2.41, 2.41, 2.42, 2.42, 2.47, 2.47, 2.52, 2.53, 2.53, 2.53]}, "next_atom_beyond_those_A": 3.04, "Voronoi_volume_A3": 11.6}, "nearest_atom_to_that_site_now_A": 2.15, "Ti_to_that_A": 2.15, "over_the_lowest_form_eV": {"r²SCAN": 0.0}}, {"form": "C", "Ti": {"height_A": 0.2, "neighbours_A": {"Cu": [2.45, 2.6, 2.6, 2.71, 2.71, 2.85, 2.85, 2.85, 2.86, 2.94, 2.98, 2.99]}, "next_atom_beyond_those_A": 3.25, "Voronoi_volume_A3": 15.4, "from_the_nearest_Cu_site_A": 1.03, "Bader_charge_e": 1.43, "moment_muB": 0.7}, "emptiest_Cu_site_before_it_was_emptied": {"height_A": 1.55, "neighbours_A": {"Cu": [2.4, 2.47, 2.47, 2.52, 2.52, 2.53, 2.53, 2.53, 2.56, 2.57, 2.57]}, "next_atom_beyond_those_A": 3.41, "Voronoi_volume_A3": 11.8}, "nearest_atom_to_that_site_now_A": 1.39, "Ti_to_that_A": 1.39, "over_the_lowest_form_eV": {"r²SCAN": 0.03}}, {"form": "D", "Ti": {"height_A": 1.08, "neighbours_A": {"Cu": [2.46, 2.48, 2.58, 2.59, 2.72, 2.72, 2.73, 2.77, 2.83, 2.83, 2.84, 2.85, 3.17]}, "next_atom_beyond_those_A": 3.63, "Voronoi_volume_A3": 14.5, "from_the_nearest_Cu_site_A": 0.24, "Bader_charge_e": 1.42, "moment_muB": 0.0}, "emptiest_Cu_site_before_it_was_emptied": {"height_A": 1.18, "neighbours_A": {"Cu": [2.43, 2.46, 2.46, 2.53, 2.53, 2.57, 2.57, 2.66, 2.66, 2.76, 2.82, 2.82, 2.94]}, "next_atom_beyond_those_A": 3.51, "Voronoi_volume_A3": 12.3}, "nearest_atom_to_that_site_now_A": 2.23, "Ti_to_that_A": 2.32, "over_the_lowest_form_eV": {"r²SCAN": 0.28}}, {"form": "E", "Ti": {"height_A": 0.88, "neighbours_A": {"Cu": [2.38, 2.48, 2.48, 2.58, 2.59, 2.65, 2.66, 2.7, 2.77, 2.78]}, "next_atom_beyond_those_A": 3.18, "Voronoi_volume_A3": 14.1, "from_the_nearest_Cu_site_A": 0.46, "Bader_charge_e": 1.41, "moment_muB": 0.0}, "emptiest_Cu_site_before_it_was_emptied": {"height_A": 2.35, "neighbours_A": {"Cu": [2.41, 2.41, 2.43, 2.43, 2.44, 2.46, 2.46, 2.47, 2.53, 2.53, 2.76]}, "next_atom_beyond_those_A": 3.29, "Voronoi_volume_A3": 11.2}, "nearest_atom_to_that_site_now_A": 2.02, "Ti_to_that_A": 2.02, "over_the_lowest_form_eV": {"r²SCAN": 0.35}}, {"form": "F", "Ti": {"height_A": 2.31, "neighbours_A": {"Cu": [2.46, 2.46, 2.48, 2.49, 2.5, 2.5, 2.52, 2.52, 2.59, 2.59, 2.79]}, "next_atom_beyond_those_A": 3.31, "Voronoi_volume_A3": 12.0, "from_the_nearest_Cu_site_A": 0.08, "Bader_charge_e": 1.37, "moment_muB": -0.0}, "emptiest_Cu_site_before_it_was_emptied": {"height_A": 0.37, "neighbours_A": {"Cu": [2.41, 2.41, 2.42, 2.42, 2.45, 2.46, 2.46, 2.52, 2.52, 2.53, 2.53]}, "next_atom_beyond_those_A": 3.28, "Voronoi_volume_A3": 11.0}, "nearest_atom_to_that_site_now_A": 2.27, "Ti_to_that_A": 4.29, "over_the_lowest_form_eV": {"r²SCAN": 0.69}}], "lowest_form_over_the_lowest_state_of_Ti_here_eV": {"r²SCAN": 0.75, "PBEsol": 0.82, "RPBE": 0.69}, "main_hops": [{"hop": 1, "between_forms": ["D", "D"], "atoms_that_move_A": [["Ti", 2.11]], "Ti_at_the_top": {"height_A": 0.96, "neighbours_A": {"Cu": [2.35, 2.51, 2.58, 2.64, 2.64, 2.66]}, "next_atom_beyond_those_A": 2.98, "Voronoi_volume_A3": 16.1, "Bader_charge_e": 1.42, "moment_muB": 0.64}, "top_over_its_two_ends_eV": {"r²SCAN": [0.34, 0.34]}, "top_over_the_lowest_form_eV": {"r²SCAN": 0.62}}, {"hop": 2, "between_forms": ["one that isn't listed", "one that isn't listed"], "atoms_that_move_A": [["Cu", 2.43], ["Ti", 2.1]], "Ti_at_the_top": {"height_A": 2.59, "neighbours_A": {"Cu": [2.45, 2.5, 2.51, 2.57, 2.57, 2.58, 2.58, 2.68, 2.71, 2.78, 2.86, 2.88]}, "next_atom_beyond_those_A": 3.57, "Voronoi_volume_A3": 13.1, "Bader_charge_e": 1.39, "moment_muB": -0.0}, "top_over_the_lowest_form_eV": {"r²SCAN": 1.11}}, {"hop": 3, "between_forms": ["one that isn't listed", "one that isn't listed"], "atoms_that_move_A": [["Cu", 2.13]], "Cu_at_the_top": {"height_A": 0.22, "neighbours_A": {"Cu": [2.42, 2.43, 2.43, 2.44, 2.6, 2.63, 2.83, 2.85, 2.95]}, "next_atom_beyond_those_A": 3.15, "Voronoi_volume_A3": 14.9, "Bader_charge_e": 0.09, "moment_muB": -0.0}, "top_over_the_lowest_form_eV": {"r²SCAN": 1.12}}, {"hop": 4, "between_forms": ["one that isn't listed", "one that isn't listed"], "atoms_that_move_A": [["Cu", 2.18]], "Cu_at_the_top": {"height_A": 2.82, "neighbours_A": {"Cu": [2.3, 2.37, 2.47, 2.5, 2.5, 2.65, 2.91]}, "next_atom_beyond_those_A": 2.95, "Voronoi_volume_A3": 14.3, "Bader_charge_e": 0.05, "moment_muB": 0.0}, "top_over_the_lowest_form_eV": {"r²SCAN": 1.14}}, {"hop": 5, "between_forms": ["F", "E"], "atoms_that_move_A": [["Cu", 2.51], ["Cu", 2.51], ["Ti", 1.94]], "Ti_at_the_top": {"height_A": 2.21, "neighbours_A": {"Cu": [2.46, 2.46, 2.47, 2.53, 2.54, 2.55, 2.55, 2.55, 2.58, 2.65, 2.7, 2.76]}, "next_atom_beyond_those_A": 3.43, "Voronoi_volume_A3": 11.9, "Bader_charge_e": 1.38, "moment_muB": -0.0}, "top_over_its_two_ends_eV": {"r²SCAN": [0.5, 0.84]}, "top_over_the_lowest_form_eV": {"r²SCAN": 1.19}}], "lowest_route_along_[1-10]": {"hops_in_a_repeat": 5, "repeat_A": {"[1-10]": 2.53, "[11-2]": 0.0}, "highest_hop": 1, "migration_barrier_eV": {"r²SCAN": 0.62, "PBEsol": 0.68, "RPBE": 0.57}}, "lowest_route_along_[11-2]": {"highest_hop": 5, "migration_barrier_eV": {"r²SCAN": 1.19, "PBEsol": 1.2, "RPBE": 0.94}}}, {"defect": "Ti as an interstitial, or on a site beside an interstitial Cu atom", "searched": {"PET-MAD": {"starts": 278, "forms": 169, "paths": 1912}, "r²SCAN": {"forms": 13, "paths": 11, "further_tops_looked_at": 9}}, "forms": [{"form": "A", "Ti": {"height_A": 1.08, "neighbours_A": {"Cu": [2.54, 2.57, 2.64, 2.64, 2.67, 2.67, 2.68, 2.7, 2.76, 2.82, 2.87, 2.92, 2.92, 3.11, 3.13]}, "next_atom_beyond_those_A": 3.83, "Voronoi_volume_A3": 13.7, "from_the_nearest_Cu_site_A": 0.08, "Bader_charge_e": 1.43, "moment_muB": -0.0}, "Cu_atom_farthest_off_a_site": {"height_A": 0.05, "neighbours_A": {"Cu": [2.16, 2.27, 2.28, 2.38, 2.45, 2.48, 2.52, 2.58, 2.73], "Ti": [2.76]}, "next_atom_beyond_those_A": 3.14, "Voronoi_volume_A3": 11.0, "from_the_nearest_Cu_site_A": 1.21}, "Ti_to_that_A": 2.76, "host_atoms_well_off_their_sites": 2, "over_the_lowest_form_eV": {"r²SCAN": 0.0}}, {"form": "B", "Ti": {"height_A": 1.46, "neighbours_A": {"Cu": [2.45, 2.49, 2.52, 2.58, 2.59, 2.61, 2.7, 2.74, 2.76, 2.8, 2.84, 2.95, 3.0, 3.02]}, "next_atom_beyond_those_A": 3.34, "Voronoi_volume_A3": 13.2, "from_the_nearest_Cu_site_A": 0.9, "Bader_charge_e": 1.43, "moment_muB": -0.0}, "Cu_atom_farthest_off_a_site": {"height_A": 2.05, "neighbours_A": {"Cu": [2.25, 2.29, 2.3, 2.33, 2.38, 2.41, 2.46], "Ti": [2.45]}, "next_atom_beyond_those_A": 2.9, "Voronoi_volume_A3": 11.2, "from_the_nearest_Cu_site_A": 1.48}, "Ti_to_that_A": 2.45, "host_atoms_well_off_their_sites": 8, "over_the_lowest_form_eV": {"r²SCAN": 0.33}}, {"form": "C", "Ti": {"height_A": 1.53, "neighbours_A": {"Cu": [2.51, 2.55, 2.56, 2.57, 2.57, 2.58, 2.6, 2.61, 2.62, 2.64, 2.69, 2.7]}, "next_atom_beyond_those_A": 3.15, "Voronoi_volume_A3": 12.5, "from_the_nearest_Cu_site_A": 0.2, "Bader_charge_e": 1.4, "moment_muB": -0.0}, "Cu_atom_farthest_off_a_site": {"height_A": 0.02, "neighbours_A": {"Cu": [2.2, 2.21, 2.36, 2.37, 2.41, 2.43, 2.5, 2.52], "Ti": [2.64]}, "next_atom_beyond_those_A": 3.05, "Voronoi_volume_A3": 10.9, "from_the_nearest_Cu_site_A": 1.31}, "Ti_to_that_A": 2.64, "host_atoms_well_off_their_sites": 2, "over_the_lowest_form_eV": {"r²SCAN": 0.5}}, {"form": "D", "Ti": {"height_A": 1.88, "neighbours_A": {"Cu": [2.21, 2.35, 2.47, 2.47, 2.47, 2.47, 2.63, 2.64, 2.74, 2.74]}, "next_atom_beyond_those_A": 3.02, "Voronoi_volume_A3": 11.8, "from_the_nearest_Cu_site_A": 0.84, "Bader_charge_e": 1.34, "moment_muB": 0.0}, "Cu_atom_farthest_off_a_site": {"height_A": 0.06, "neighbours_A": {"Ti": [2.21], "Cu": [2.24, 2.24, 2.32, 2.45, 2.45, 2.51, 2.51]}, "next_atom_beyond_those_A": 2.9, "Voronoi_volume_A3": 10.9, "from_the_nearest_Cu_site_A": 1.37}, "Ti_to_that_A": 2.21, "host_atoms_well_off_their_sites": 1, "over_the_lowest_form_eV": {"r²SCAN": 0.96}}], "lowest_form_over_the_lowest_state_of_Ti_here_eV": {"r²SCAN": 0.99, "PBEsol": 1.04, "RPBE": 0.88}, "main_hops": [{"hop": 1, "between_forms": ["A", "D"], "atoms_that_move_A": [["Cu", 2.6], ["Ti", 0.9], ["Cu", 0.89]], "Ti_at_the_top": {"height_A": 1.66, "neighbours_A": {"Cu": [2.27, 2.44, 2.45, 2.48, 2.52, 2.56, 2.58, 2.65, 2.75, 2.77, 2.92]}, "next_atom_beyond_those_A": 3.11, "Voronoi_volume_A3": 12.2, "Bader_charge_e": 1.36, "moment_muB": -0.0}, "top_over_its_two_ends_eV": {"r²SCAN": [1.1, 0.14]}, "top_over_the_lowest_form_eV": {"r²SCAN": 1.1}}, {"hop": 2, "between_forms": ["A", "D"], "atoms_that_move_A": [["Cu", 2.88], ["Ti", 2.74], ["Cu", 1.39], ["Cu", 0.89]], "Ti_at_the_top": {"height_A": 1.83, "neighbours_A": {"Cu": [2.29, 2.32, 2.35, 2.43, 2.45, 2.52, 2.63, 2.72, 2.81, 2.9]}, "next_atom_beyond_those_A": 3.34, "Voronoi_volume_A3": 12.3, "Bader_charge_e": 1.32, "moment_muB": 0.0}, "top_over_its_two_ends_eV": {"r²SCAN": [1.16, 0.2]}, "top_over_the_lowest_form_eV": {"r²SCAN": 1.16}}, {"hop": 3, "between_forms": ["C", "B"], "atoms_that_move_A": [["Cu", 2.57], ["Ti", 2.5], ["Cu", 1.89], ["Cu", 1.59], ["Cu", 1.47], ["Cu", 1.25], ["Cu", 1.23], ["Cu", 1.19], ["Cu", 1.15], ["Cu", 1.08]], "Ti_at_the_top": {"height_A": 1.71, "neighbours_A": {"Cu": [2.37, 2.38, 2.39, 2.43, 2.44, 2.53, 2.56, 2.67, 2.71, 2.94, 2.95, 2.98]}, "next_atom_beyond_those_A": 3.42, "Voronoi_volume_A3": 12.2, "Bader_charge_e": 1.35, "moment_muB": -0.0}, "top_over_its_two_ends_eV": {"r²SCAN": [1.57, 1.74]}, "top_over_the_lowest_form_eV": {"r²SCAN": 2.07}}], "lowest_route_along_[1-10]": {"hops_in_a_repeat": 2, "repeat_A": {"[1-10]": 2.53, "[11-2]": 0.0}, "highest_hop": 2, "migration_barrier_eV": {"r²SCAN": 1.16, "PBEsol": 1.16, "RPBE": 0.99}}, "lowest_route_along_[11-2]": {"hops_in_a_repeat": 17, "repeat_A": {"[1-10]": 2.53, "[11-2]": 13.14}, "highest_hop": 3, "migration_barrier_eV": {"r²SCAN": 2.07, "PBEsol": 2.12, "RPBE": 1.74}}}], "result": {"in the perfect crystal": {"carried_in_r²SCAN_by": "Ti in place of Cu, with one Cu vacancy", "activation_energy_eV": {"r²SCAN": 1.87, "PBEsol": 1.97, "RPBE": 1.62}}, "along [1-10]": {"carried_in_r²SCAN_by": "Ti in place of Cu, with one Cu vacancy", "activation_energy_eV": {"r²SCAN": 1.38, "PBEsol": 1.5, "RPBE": 1.25}}, "along [11-2]": {"carried_in_r²SCAN_by": "Ti in place of Cu, with one Cu vacancy", "activation_energy_eV": {"r²SCAN": 1.94, "PBEsol": 2.02, "RPBE": 1.63}}, "segregation_energy_eV_negative_if_bound": {"r²SCAN": -0.33, "PBEsol": -0.33, "RPBE": -0.26}, "easiest_top_over_the_lowest_state_in_the_perfect_crystal_eV": {"r²SCAN": 1.05, "PBEsol": 1.16, "RPBE": 1.0}, "easiest_direction_less_the_perfect_crystal_eV": {"r²SCAN": -0.49, "PBEsol": -0.48, "RPBE": -0.36}, "agreement": "The methods agree on the sign. In r²SCAN, PBEsol and RPBE the activation energy is lower along the boundary. They span 0.13 eV, or 27% of the largest.", "with_the_segregation_energy_counted": {"about": "That difference plus the segregation energy is the change in the activation energy of the flux of Ti, while it's dilute and in equilibrium with the perfect crystal. A strongly bound one soon fills its sites, and then gains less.", "easiest_direction_less_the_perfect_crystal_eV": {"r²SCAN": -0.82, "PBEsol": -0.81, "RPBE": -0.62}, "agreement": "The methods agree on the sign. In r²SCAN, PBEsol and RPBE that flux has a lower activation energy along the boundary. They span 0.20 eV, or 24% of the largest."}, "log10_rates": {"about": "The common logarithm of (kT/h) exp(−E/kT), per second, with that activation energy as E. The prefactor is assumed, and entropies and correlation are left out, so it may be off by a few powers of ten.", "at_100_C": {"easiest direction": {"r²SCAN": -5.7, "PBEsol": -7.4, "RPBE": -4.0, "spread": 3.4}, "perfect crystal": {"r²SCAN": -12.4, "PBEsol": -13.7, "RPBE": -9.0, "spread": 4.7}}, "at_400_C": {"easiest direction": {"r²SCAN": 2.8, "PBEsol": 1.9, "RPBE": 3.8, "spread": 1.9}, "perfect crystal": {"r²SCAN": -0.9, "PBEsol": -1.6, "RPBE": 1.0, "spread": 2.6}}}}, "structures": {"of": "Ti in place of Cu, with one Cu vacancy, at the boundary, relaxed in r²SCAN", "cell_A": [[7.5851, 0.0, 0.0], [0.0, 13.1378, 0.0], [0.0, 6.1468, 25.0538]], "boundary_at_z_A": 12.53, "symbols": "Cu Cu Cu Cu Cu Cu Cu Cu Cu Cu Cu Cu Cu Cu Cu Cu Cu Cu Cu Cu Cu Cu Cu Cu Cu Cu Cu Cu Cu Cu Cu Cu Cu Cu Cu Cu Cu Cu Cu Cu Cu Cu Cu Cu Cu Cu Cu Cu Cu Cu Cu Cu Cu Cu Cu Cu Cu Cu Cu Cu Cu Cu Cu Cu Cu Cu Cu Cu Cu Cu Cu Cu Cu Cu Cu Cu Cu Cu Cu Cu Cu Cu Cu Cu Cu Cu Cu Cu Cu Cu Cu Cu Cu Cu Cu Cu Cu Cu Cu Cu Cu Cu Cu Cu Cu Cu Cu Cu Cu Cu Cu Cu Cu Cu Cu Cu Cu Cu Cu Cu Cu Cu Cu Cu Cu Cu Cu Cu Cu Cu Cu Cu Cu Cu Cu Cu Cu Cu Cu Cu Cu Cu Cu Cu Cu Cu Cu Cu Cu Cu Cu Cu Cu Cu Cu Cu Cu Cu Cu Cu Cu Cu Cu Cu Cu Cu Cu Cu Cu Cu Cu Cu Cu Cu Cu Cu Cu Cu Cu Cu Cu Cu Cu Cu Cu Cu Cu Cu Cu Cu Cu Cu Cu Cu Cu Cu Cu Cu Cu Cu Cu Cu Cu Cu Cu Cu Cu Cu Cu Cu Cu Cu Cu Cu Ti", "lowest_form_A": [[1.9, 10.55, 0.31], [0.63, 3.9, 0.61], [0.63, 8.4, 0.72], [0.63, 12.74, 0.75], [1.9, 6.12, 0.78], [1.9, 1.79, 0.84], [0.63, 15.67, 23.06], [1.9, 9.43, 23.23], [0.63, 18.06, 23.55], [0.63, 11.55, 23.76], [1.9, 13.73, 23.87], [0.63, 7.41, 23.9], [4.42, 10.55, 0.31], [3.16, 3.9, 0.61], [3.16, 8.4, 0.72], [3.16, 12.74, 0.75], [4.42, 6.12, 0.78], [4.42, 1.79, 0.84], [3.16, 15.67, 23.06], [4.42, 9.43, 23.23], [3.16, 18.06, 23.55], [3.16, 11.55, 23.76], [4.42, 13.73, 23.87], [3.16, 7.41, 23.9], [6.95, 10.55, 0.31], [5.69, 3.9, 0.61], [5.69, 8.4, 0.72], [5.69, 12.74, 0.75], [6.95, 6.12, 0.78], [6.95, 1.79, 0.84], [5.69, 15.67, 23.06], [6.95, 9.43, 23.23], [5.69, 18.06, 23.55], [5.69, 11.55, 23.76], [6.95, 13.73, 23.87], [5.69, 7.41, 23.9], [0.64, 9.9, 2.63], [1.9, 12.04, 2.74], [1.9, 7.67, 2.77], [1.9, 3.3, 2.79], [0.64, 5.45, 2.82], [0.63, 1.09, 2.84], [1.9, 9.15, 4.76], [0.64, 11.33, 4.78], [0.64, 6.94, 4.84], [1.9, 13.52, 4.84], [0.64, 2.58, 4.87], [1.9, 4.75, 4.9], [0.64, 8.42, 6.85], [1.91, 10.61, 6.84], [0.64, 12.8, 6.86], [1.91, 6.22, 6.93], [1.9, 1.86, 6.92], [0.64, 4.02, 7.01], [1.91, 12.09, 8.88], [1.92, 7.71, 8.93], [0.65, 9.89, 8.91], [0.65, 5.5, 9.02], [0.65, 14.29, 8.93], [1.91, 3.29, 9.14], [0.65, 11.41, 10.89], [0.67, 7.04, 10.99], [1.91, 13.56, 10.94], [1.92, 4.78, 11.11], [1.92, 9.24, 11.03], [0.66, 15.76, 11.41], [3.31, 10.03, 13.23], [0.66, 5.65, 13.04], [1.94, 7.86, 13.05], [1.89, 14.26, 13.21], [1.9, 3.56, 13.6], [0.64, 12.65, 14.68], [1.9, 6.34, 15.0], [0.64, 15.13, 15.23], [3.14, 8.55, 15.13], [1.9, 10.72, 15.77], [0.64, 4.39, 15.84], [1.89, 13.4, 16.65], [0.63, 6.88, 17.01], [0.64, 9.26, 17.45], [1.9, 15.83, 17.28], [0.62, 11.65, 17.86], [1.9, 5.05, 17.98], [0.64, 14.16, 18.7], [1.9, 7.64, 19.0], [0.64, 16.55, 19.38], [1.9, 10.02, 19.46], [1.89, 12.41, 19.92], [0.63, 5.8, 20.04], [1.9, 14.93, 20.8], [0.64, 8.4, 21.09], [0.63, 10.8, 21.46], [1.9, 17.26, 21.5], [0.63, 13.18, 21.9], [1.9, 6.51, 22.03], [3.16, 9.9, 2.62], [4.43, 12.04, 2.74], [4.43, 7.67, 2.77], [4.43, 3.3, 2.79], [3.16, 5.45, 2.82], [3.16, 1.09, 2.84], [4.43, 9.15, 4.75], [3.16, 11.33, 4.78], [3.17, 6.94, 4.84], [4.43, 13.52, 4.84], [3.17, 2.58, 4.87], [4.43, 4.75, 4.91], [3.17, 8.42, 6.85], [4.43, 10.61, 6.83], [3.17, 12.8, 6.86], [4.44, 6.22, 6.94], [4.43, 1.86, 6.92], [3.17, 4.02, 7.01], [4.42, 12.09, 8.89], [4.44, 7.72, 8.94], [3.18, 9.89, 8.91], [3.18, 5.5, 9.02], [3.17, 14.29, 8.95], [4.43, 3.28, 9.15], [3.11, 11.37, 10.95], [3.19, 7.03, 11.0], [4.43, 13.6, 10.92], [4.44, 4.78, 11.11], [4.45, 9.24, 11.03], [3.16, 15.74, 11.42], [4.44, 12.05, 12.8], [3.17, 5.63, 13.05], [4.47, 7.84, 13.04], [4.43, 14.39, 13.22], [4.44, 3.63, 13.67], [3.09, 12.58, 14.65], [4.42, 6.34, 15.0], [3.15, 15.09, 15.21], [5.69, 8.54, 15.12], [4.43, 10.72, 15.68], [3.16, 4.37, 15.81], [4.4, 13.42, 16.64], [3.16, 6.89, 17.0], [3.18, 9.26, 17.45], [4.42, 15.84, 17.28], [3.16, 11.65, 17.87], [4.42, 5.06, 17.99], [3.16, 14.15, 18.7], [4.43, 7.64, 19.0], [3.16, 16.54, 19.38], [4.43, 10.02, 19.46], [4.42, 12.42, 19.92], [3.16, 5.79, 20.04], [4.42, 14.93, 20.8], [3.16, 8.4, 21.09], [3.16, 10.8, 21.46], [4.42, 17.26, 21.49], [3.16, 13.18, 21.9], [4.42, 6.51, 22.03], [5.69, 9.9, 2.62], [6.96, 12.04, 2.74], [6.96, 7.67, 2.77], [6.96, 3.3, 2.79], [5.69, 5.45, 2.82], [5.69, 1.09, 2.84], [6.96, 9.15, 4.75], [5.7, 11.33, 4.78], [5.7, 6.94, 4.84], [6.96, 13.52, 4.85], [5.69, 2.58, 4.87], [6.96, 4.75, 4.91], [5.7, 8.42, 6.84], [6.96, 10.61, 6.84], [5.69, 12.8, 6.86], [6.96, 6.22, 6.93], [6.96, 1.86, 6.92], [5.7, 4.02, 7.01], [6.96, 12.1, 8.86], [6.97, 7.72, 8.93], [5.7, 9.88, 8.89], [5.7, 5.5, 9.02], [5.69, 14.29, 8.93], [6.96, 3.28, 9.15], [5.7, 11.37, 10.85], [5.72, 7.04, 10.99], [6.97, 13.64, 10.9], [6.98, 4.79, 11.11], [6.99, 9.26, 11.04], [5.7, 15.77, 11.41], [6.9, 12.15, 12.76], [5.7, 5.66, 13.03], [7.02, 7.88, 13.05], [6.97, 14.46, 13.22], [5.8, 10.04, 13.23], [6.96, 3.68, 13.69], [5.68, 12.68, 14.74], [6.96, 6.33, 14.99], [5.69, 15.15, 15.24], [8.2, 8.54, 15.14], [6.96, 10.73, 15.69], [5.69, 4.4, 15.86], [6.96, 13.43, 16.67], [5.69, 6.89, 16.99], [5.7, 9.27, 17.43], [6.96, 15.84, 17.29], [5.68, 11.66, 17.84], [6.95, 5.06, 18.0], [5.68, 14.16, 18.69], [6.96, 7.64, 19.0], [5.69, 16.55, 19.38], [6.95, 10.02, 19.46], [6.95, 12.42, 19.92], [5.69, 5.8, 20.04], [6.95, 14.93, 20.79], [5.69, 8.41, 21.1], [5.69, 10.8, 21.46], [6.95, 17.25, 21.49], [5.69, 13.18, 21.9], [6.95, 6.51, 22.03], [0.85, 10.29, 13.3]], "top_of_the_easiest_route_A": [[1.9, 10.55, 0.31], [0.63, 3.9, 0.61], [0.63, 8.4, 0.72], [0.63, 12.74, 0.75], [1.9, 6.12, 0.78], [1.9, 1.79, 0.84], [0.63, 15.67, 23.06], [1.9, 9.43, 23.23], [0.63, 18.06, 23.55], [0.63, 11.55, 23.76], [1.9, 13.73, 23.87], [0.63, 7.41, 23.9], [4.42, 10.55, 0.31], [3.16, 3.9, 0.61], [3.16, 8.4, 0.72], [3.16, 12.74, 0.75], [4.42, 6.12, 0.78], [4.42, 1.79, 0.84], [3.16, 15.67, 23.06], [4.42, 9.43, 23.23], [3.16, 18.06, 23.55], [3.16, 11.55, 23.76], [4.42, 13.73, 23.87], [3.16, 7.41, 23.9], [6.95, 10.55, 0.31], [5.69, 3.9, 0.61], [5.69, 8.4, 0.72], [5.69, 12.74, 0.75], [6.95, 6.12, 0.78], [6.95, 1.79, 0.84], [5.69, 15.67, 23.06], [6.95, 9.43, 23.23], [5.69, 18.06, 23.55], [5.69, 11.55, 23.76], [6.95, 13.73, 23.87], [5.69, 7.41, 23.9], [0.63, 9.9, 2.62], [1.9, 12.03, 2.74], [1.9, 7.66, 2.76], [1.9, 3.29, 2.79], [0.63, 5.44, 2.8], [0.63, 1.08, 2.84], [1.9, 9.14, 4.75], [0.64, 11.31, 4.78], [0.64, 6.93, 4.82], [1.9, 13.5, 4.85], [0.64, 2.56, 4.87], [1.9, 4.73, 4.88], [0.63, 8.41, 6.83], [1.9, 10.58, 6.85], [0.64, 12.78, 6.87], [1.9, 6.2, 6.88], [1.9, 1.82, 6.92], [0.63, 4.0, 6.96], [1.9, 12.05, 8.88], [1.88, 7.7, 8.88], [0.63, 9.85, 8.93], [0.64, 5.47, 8.96], [0.64, 14.25, 8.97], [1.9, 3.25, 9.05], [0.64, 11.34, 10.89], [0.66, 6.98, 10.96], [1.89, 13.51, 10.98], [1.94, 4.71, 11.0], [1.9, 9.25, 11.09], [0.65, 15.74, 11.42], [1.9, 11.88, 12.88], [0.7, 5.43, 12.94], [1.85, 7.82, 13.02], [1.92, 14.45, 13.22], [0.62, 9.89, 13.58], [0.65, 12.77, 14.72], [1.93, 6.1, 14.86], [0.66, 15.16, 15.26], [1.91, 8.52, 15.34], [1.9, 10.92, 15.76], [0.65, 4.34, 15.94], [1.89, 13.41, 16.74], [0.64, 6.88, 16.81], [0.64, 9.28, 17.35], [1.88, 15.83, 17.38], [0.63, 11.65, 17.9], [1.88, 5.13, 18.04], [0.63, 14.16, 18.77], [1.9, 7.62, 18.88], [0.63, 16.58, 19.42], [1.9, 9.99, 19.42], [1.9, 12.39, 19.94], [0.63, 5.84, 20.07], [1.9, 14.95, 20.84], [0.63, 8.38, 21.02], [0.63, 10.76, 21.46], [1.9, 17.28, 21.51], [0.64, 13.16, 21.9], [1.9, 6.53, 22.05], [3.16, 9.9, 2.62], [4.43, 12.03, 2.74], [4.43, 7.66, 2.76], [4.43, 3.29, 2.79], [3.16, 5.44, 2.8], [3.16, 1.08, 2.83], [4.43, 9.14, 4.74], [3.16, 11.3, 4.78], [3.16, 6.93, 4.81], [4.43, 13.5, 4.84], [3.16, 2.55, 4.86], [4.43, 4.73, 4.87], [3.17, 8.4, 6.82], [4.43, 10.58, 6.85], [3.17, 12.77, 6.86], [4.43, 6.2, 6.88], [4.43, 1.82, 6.92], [3.17, 4.0, 6.95], [4.44, 12.05, 8.88], [4.46, 7.7, 8.88], [3.17, 9.84, 8.92], [3.17, 5.49, 8.94], [3.17, 14.22, 8.95], [4.44, 3.25, 9.05], [3.17, 11.35, 10.88], [3.17, 7.12, 10.84], [4.45, 13.51, 10.98], [4.4, 4.72, 10.99], [4.45, 9.25, 11.09], [3.17, 15.62, 11.16], [4.44, 11.88, 12.88], [3.16, 5.86, 12.78], [4.48, 7.81, 13.02], [4.44, 14.45, 13.22], [3.17, 9.88, 13.58], [3.17, 12.77, 14.72], [4.4, 6.1, 14.86], [3.17, 15.1, 15.37], [4.43, 8.52, 15.33], [4.43, 10.91, 15.76], [3.16, 4.33, 16.04], [4.44, 13.41, 16.74], [3.17, 6.88, 16.84], [3.17, 9.28, 17.36], [4.44, 15.83, 17.38], [3.16, 11.65, 17.9], [4.44, 5.13, 18.04], [3.16, 14.16, 18.77], [4.43, 7.62, 18.88], [3.16, 16.59, 19.42], [4.43, 9.99, 19.42], [4.43, 12.39, 19.94], [3.16, 5.85, 20.06], [4.43, 14.95, 20.84], [3.16, 8.38, 21.02], [3.16, 10.77, 21.46], [4.42, 17.28, 21.51], [3.16, 13.17, 21.9], [4.42, 6.53, 22.05], [5.69, 9.9, 2.62], [6.95, 12.03, 2.74], [6.96, 7.66, 2.76], [6.96, 3.29, 2.79], [5.69, 5.44, 2.8], [5.69, 1.08, 2.84], [6.96, 9.15, 4.74], [5.69, 11.31, 4.78], [5.7, 6.93, 4.82], [6.96, 13.5, 4.85], [5.7, 2.56, 4.87], [6.96, 4.74, 4.88], [5.7, 8.41, 6.83], [6.96, 10.59, 6.84], [5.69, 12.78, 6.87], [6.96, 6.21, 6.9], [6.96, 1.83, 6.93], [5.7, 4.0, 6.96], [6.96, 12.07, 8.88], [6.96, 7.69, 8.93], [5.7, 9.85, 8.93], [5.7, 5.47, 8.96], [5.7, 14.25, 8.97], [6.96, 3.25, 9.1], [5.71, 11.34, 10.89], [5.68, 6.99, 10.96], [6.96, 13.54, 10.97], [6.96, 4.74, 11.02], [6.96, 9.21, 11.13], [5.7, 15.73, 11.41], [6.96, 11.89, 12.88], [5.63, 5.45, 12.93], [6.96, 7.68, 13.01], [6.97, 14.37, 13.22], [5.71, 9.88, 13.58], [6.94, 3.59, 13.74], [5.7, 12.77, 14.72], [6.96, 6.08, 14.85], [5.68, 15.16, 15.26], [6.96, 8.5, 15.31], [6.96, 10.91, 15.76], [5.68, 4.34, 15.94], [6.96, 13.44, 16.72], [5.69, 6.88, 16.81], [5.7, 9.28, 17.35], [6.96, 15.84, 17.35], [5.7, 11.64, 17.9], [6.96, 5.12, 18.01], [5.7, 14.16, 18.77], [6.96, 7.61, 18.86], [5.7, 16.58, 19.42], [6.96, 9.98, 19.43], [6.96, 12.38, 19.95], [5.7, 5.84, 20.07], [6.96, 14.95, 20.84], [5.69, 8.38, 21.02], [5.69, 10.76, 21.46], [6.95, 17.28, 21.51], [5.69, 13.16, 21.9], [6.95, 6.53, 22.05], [3.18, 3.62, 13.48]]}, "notes_on_the_results": {"doubts": ["For Ti in place of Cu, with one Cu vacancy, at the boundary: the host can rebuild around it into a structure that is 1.14 eV lower in r²SCAN, at the relaxations' settings. That was set aside, so its forms here are only metastable, and a route through rebuilt ones might have a lower top.", "For Ti in place of Cu, with one Cu vacancy, at the boundary: its highest hop along [11-2] moves 3 atoms at once, by 7.0 Å in all, in a cell only 7.6 Å wide, so its barrier may depend on that width.", "For Ti as an interstitial, or on a site beside an interstitial Cu atom, at the boundary: its highest hop along [1-10] moves 4 atoms at once, by 7.9 Å in all, in a cell only 7.6 Å wide, so its barrier may depend on that width.", "For Ti as an interstitial, or on a site beside an interstitial Cu atom, at the boundary: its highest hop along [11-2] moves 10 atoms at once, by 15.9 Å in all, in a cell only 7.6 Å wide, so its barrier may depend on that width."]}, "run_times": ["search for forms and paths on the learned potential PET-MAD, 22 runs (107 to 217 atoms): 2 to 3,021 s each on 8 vCPUs (AMD EPYC, Intel Xeon).", "search for forms and paths on the learned potential PET-MAD, 2 runs (215 to 217 atoms): 8,365 to 24,162 s each on 16 vCPUs (AMD EPYC).", "force constants on the learned potential PET-MAD, from which DFT's optimiser starts, 58 runs (215 to 217 atoms): 62 to 305 s each on 8 vCPUs (AMD EPYC, Intel Xeon).", "r²SCAN relaxations of forms, paths and saddles in the DFT code, 65 runs (215 to 217 atoms): 19 to 388 s each on one H100.", "r²SCAN single point, with a search for lower electronic states, in the DFT code, 27 runs (107 to 217 atoms): 27 to 83 s each on one H100.", "PBEsol stresses of the perfect crystal, for its lattice, in the DFT code (1 atoms): 4 s on 16 vCPUs (AMD EPYC).", "PBEsol single point, with a search for lower electronic states, in the DFT code, 13 runs (107 to 217 atoms): 21 to 46 s each on one H100.", "RPBE stresses of the perfect crystal, for its lattice, in the DFT code (1 atoms): 5 s on 16 vCPUs (AMD EPYC).", "RPBE single point, with a search for lower electronic states, in the DFT code, 13 runs (107 to 217 atoms): 21 to 57 s each on one H100.", "r²SCAN single point, with a search for lower electronic states, in the DFT code (216 atoms): 69 s on one H200.", "PBEsol single point, with a search for lower electronic states, in the DFT code (216 atoms): 28 s on one H200.", "RPBE single point, with a search for lower electronic states, in the DFT code (216 atoms): 29 s on one H200.", "r²SCAN relaxations of forms, paths and saddles in the DFT code, 12 runs (107 to 108 atoms): 187 to 1,778 s each on 8 vCPUs (AMD EPYC, AMD EPYC 9755).", "r²SCAN single point, with a search for lower electronic states, in the DFT code, 2 runs (108 atoms): 371 to 647 s each on 16 vCPUs (AMD EPYC, Intel Xeon 6975P-C).", "PBEsol single point, with a search for lower electronic states, in the DFT code (108 atoms): 311 s on 8 vCPUs (AMD EPYC).", "RPBE single point, with a search for lower electronic states, in the DFT code (108 atoms): 339 s on 8 vCPUs (AMD EPYC)."]}